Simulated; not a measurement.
{"formula": "Bi2NiPtO6", "space_group": "R3", "property": "spontaneous polarisation and its reversal", "method": {"name": "r²SCAN+U (U = 2.4 eV on Ni), by the Berry phase along a path from a relaxed non-polar structure, at 0 K", "program": "The DFT code, with our own scripts for that structure, the path, the branch and the barrier", "known_error": "In our tests on 22 ferroelectric phases, the polarisation at 0 K was typically 28% from the one measured at finite temperature and usually too high, by half or more in all five with barriers under 5 meV per atom. At worst it was 6.6 times the measured one in SrBi₂Ta₂O₉ and 3.5 times in Sn₂P₂S₆, or 1.9 and 2.3 times other published values, which we took up only after seeing those misses. No measurement tests the barrier or the field."}, "notes": ["The polarisation is the change from the reference, a non-polar structure halfway to the reversed crystal, on the one branch that the Berry phase follows over 10 points of a path from there to the crystal, which are interpolated and not relaxed. It is the charge that this route carries, and one that moves other atoms, or turns whole molecules, can give another size or the opposite sign.", "The reference was relaxed with its symmetry held, and is given with its own axes, origin and order of sites.", "The shifts of the crystal's sites run from the reference to the crystal, and are measured from the mean of the O atoms.", "The ideal field comes from the path's steepest slope of the energy against the polarisation, with the whole crystal turning over at once. Real crystals switch at far lower fields, by moving the walls between domains, if they don't break down first.", "The search went on to far references, which take a large shear, or a shift of over 1.2 Å for some atom or 0.56 Å as a root mean square.", "Of two far references that were found, DFT was given only the one that a learned potential, PET-OMat, chose after relaxing each itself. No value here is the potential's.", "References were sought only in the cell of the crystal's magnetic order. An antipolar order that needs a larger cell wasn't tried, and could lie far lower, even below the crystal.", "Where a cation has a lone pair, as Pb, Bi and Sn can, r²SCAN can greatly overstate the polar distortion, as it did in PbTiO₃ and Sn₂P₂S₆.", "The values leave out spin–orbit coupling.", "The remaining notes are on the crystal's structure and ground state.", "In our tests on oxides of divalent Mn or Ni, the gap in r²SCAN with a U was mostly too narrow, by up to 1.8 eV.", "r²SCAN+U can choose the wrong magnetic order, or give one to a crystal that really has none."], "caution": "Some of these results are doubtful; see the notes after them.", "values": {"spontaneous_polarisation_μC_per_cm2": 73.7, "switching_barrier_upper_bound_meV_per_atom": 58.9, "polar_well_depth_upper_bound_meV_per_atom": -5.7, "ideal_switching_field_upper_bound_MV_per_cm": 33.0, "its_components_along_the_axes_μC_per_cm2": {"c": 73.7}, "quanta_between_branches_μC_per_cm2": {"c": 174}, "shifts_along_the_polarisation_Å": {"Bi1": 0.22, "Bi2": 0.85, "Ni": 0.24, "Pt": 0.14, "O1": 0.19, "O2": -0.19}, "reference_band_gap_eV": 1.73, "reference_energy_above_the_crystal_meV_per_atom": -5.7, "reference_structure": {"space_group": "R-3", "cell": {"a": 5.659, "c": 13.636}, "sites": [["Bi", "6c", 0, 0, 0.2246], ["Ni", "3a", 0, 0, 0], ["Pt", "3b", 0, 0, 0.5], ["O", "18f", 0.0247, 0.4366, 0.7647]]}}, "structure": {"cell": {"a": 5.645, "c": 13.647}, "sites": [["Bi", "3a", 0, 0, 0], ["Bi", "3a", 0, 0, 0.4953], ["Ni", "3a", 0, 0, 0.2259], ["Pt", "3a", 0, 0, 0.7185], ["O", "9b", 0.097, 0.3536, 0.791], ["O", "9b", 0.0997, 0.7386, 0.2922]], "relaxed_in": "r²SCAN+U (U = 2.4 eV on Ni)", "starting_structure": "a calculated one from the Alexandria database"}, "ground_state": {"method": "r²SCAN+U", "program": "dft", "energy_above_hull_meV_per_atom": 49, "magnetic_order": "antiferromagnetic"}, "notes_on_the_results": {"notes": ["Barrier to reversal: at most 58.9 meV per atom, which is the rise out of the reference, since that lies lower. The crystal needs only 53.2 meV per atom, or less, to fall into it, over a hump at 40% of the way. The points between the two are interpolated and not relaxed, and another route could be easier.", "The path has a gap at every point that was calculated.", "A far one, in space group C2/m, lies 300 meV per atom above the crystal. It gives no polarisation, since it came out with no gap, or one under 0.15 eV, which in a magnet may be a failing of the calculation.", "The reference lies below the crystal, so the crystal is at best metastable."]}, "run_times": {"this_property": ["r²SCAN+U relaxation, 4 runs (20 atoms, spin-polarised): from 31 s (32 k-points, 9 steps) to 2.4 min (360 k-points, 2 steps) on 16 vCPUs (AMD EPYC), summing to 5.8 min.", "r²SCAN+U single point (20 atoms, 168 k-points, spin-polarised): 31 s on 16 vCPUs (AMD EPYC).", "r²SCAN+U single point with band energies, 2 runs (20 atoms, 168 k-points, spin-polarised): 40 s (bands at 21 k-points) and 60 s (bands at 156 k-points) on 16 vCPUs (AMD EPYC).", "r²SCAN+U single point with Berry-phase polarisation, 11 runs (20 atoms, 75 k-points, spin-polarised): 23 to 31 s each on 16 vCPUs (AMD EPYC), summing to 4.9 min.", "The learned potential PET-OMat, screening of polarisation-switching paths (20 atoms, 2 paths): 15 s on 4 vCPUs (Intel Xeon).", "Together these used 3.4 vCPU-hours."]}}